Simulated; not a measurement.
{"formula": "Rb2UO2Se2", "space_group": "C2/m", "property": "refractive index and optical absorption", "method": {"name": "r²SCAN with spin–orbit coupling, by independent particles, with the shift that would give HSE06's gap without the coupling, and without excitons, local fields or phonons", "program": "dft", "known_error": "In our tests it missed 15 measured gaps of compounds of Tl, Pb or Bi by 0.4 eV on average, mostly too low, and eight refractive indices were 4% too high."}, "notes": ["Each transition is smeared by 0.1 eV, which limits how well an onset is placed.", "The remaining notes are on the crystal's structure and ground state.", "The gap in r²SCAN+rVV10 is typically 20 to 30% too narrow, by our tests.", "With spin–orbit coupling a gap in r²SCAN+rVV10 is usually too narrow, so it needn't be nearer the real one than the gap without."], "caution": "Some of these results are doubtful; see the notes after them.", "structure": {"cell": {"a": 13.059, "b": 4.236, "c": 7.732, "beta": 120.48}, "sites": [["Rb", "4i", 0.1804, 0, 0.7055], ["U", "2a", 0, 0, 0], ["O", "4i", 0.1557, 0, 0.0688], ["Se", "4i", 0.4559, 0, 0.724]], "relaxed_in": "r²SCAN+rVV10", "starting_structure": "a guess, made by putting other elements into another crystal's structure, and relaxing or resizing it with learned potentials"}, "values": {"refractive_index_at_long_wavelengths": 2.14, "electronic_permittivity": 4.59, "refractive_index_at_589_nm": 2.54, "refractive_index_at_589_nm_by_polarisation": {"at 20° from a": 1.99, "at 10° from c": 2.48, "along b": 3.03}, "birefringence_at_long_wavelengths": 0.436, "birefringence_at_589_nm": 1.036, "abbe_number": null, "onset_of_direct_absorption_at_1_per_μm_eV": 2.09, "onset_above_band_gap_eV": 0.11, "onset_of_direct_absorption_at_10_per_μm_eV": 2.37, "direct_absorption_at_589_nm_per_μm": 1.2, "efficiency_of_an_ideal_solar_cell_0.5_μm_thick_by_direct_absorption_percent": 19.4}, "ground_state": {"method": "r²SCAN+rVV10", "program": "dft", "energy_above_hull_meV_per_atom": 0, "magnetic_order": "none"}, "notes_on_the_results": {"notes": ["Every transition is moved up by 0.94 eV, which without the coupling would make the least direct gap 2.36 eV, as in HSE06. The coupling narrows r²SCAN's least direct gap by 0.30 eV, to 1.12 eV, which the shift makes 2.06 eV. It narrows r²SCAN's band gap by 0.31 eV, and the same change turns the 2.29 eV in HSE06 into 1.98 eV.", "The absorption at 589 nm is rough: near that height above the edge, a sum on this k-mesh without the coupling is up to 40% off the converged absorption. The absorption that is given below without the coupling is the converged one.", "Some polarisation reaches 1 per μm at 2.06 eV, and at 2.39 eV all of them do, a spread of 0.34 eV. The first polarisation lies along b and the last at 20° from a, 90° apart.", "Up to 9 eV, the mean ε₂, smoothed by 0.1 eV, has 6 peaks, of which the lowest in energy and the most prominent are 3.6 at 2.6 eV, 3.1 at 3.3 eV, 2.4 at 4.8 eV and 7.1 at 8.6 eV.", "Light of 589 nm lies above the direct gap, so the index there is the real part of a complex one, which we haven't tested and which can change fast with the wavelength. The mean index rises by 0.0253 from 656 to 486 nm, for an Abbe number of 61.0, which doesn't count, since the crystal absorbs at or near those wavelengths.", "Sunlight (AM1.5G) offers 15.0 mA/cm² above the band gap of 1.98 eV, of which a film 500 nm thick on a mirror, with no reflection at its front, absorbs 12.6 by direct transitions. With only the radiative loss of a perfect absorber with that gap, a film's efficiency would be 19.4%.", "Without the coupling, by the same functional and shift, absorption would reach 1 per μm at 2.36 eV, which is 0.07 eV above its band gap of 2.29 eV; the spread between polarisations would be 0.11 eV; the index at 589 nm would be 2.44; a film's efficiency would be 14.6%.", "With an empty 5f shell, the real absorption can begin far under HSE06's gap. UO₃'s begins about 1 eV under it (Wei et al., Chem. Sci. 16, 6744, 2025), and uranyl salts absorb from 2.5 eV (Skrodzki et al., Sci. Rep. 8, 11629, 2018), though our HSE06 gives UO₂F₂ a gap of 5.0 eV. r²SCAN misplaces the f levels of uranium, so the transitions from or to them are unreliable."]}, "run_times": {"this_property": ["r²SCAN single point, 2 runs (7 atoms): 7 s (48 k-points) and 11 s (225 k-points) on 4 vCPUs (AMD EPYC).", "r²SCAN single point with band energies, 3 runs (7 atoms, 48 k-points): from 8 s (bands at 11 k-points) to 16 s (bands at 107 k-points) on 4 vCPUs (AMD EPYC), summing to 35 s.", "HSE06 single point with band energies (7 atoms, 108 k-points, bands at 5 k-points): 1.8 min on 16 vCPUs (AMD EPYC).", "r²SCAN+SOC single point with band energies (7 atoms, 48 k-points, with a search for the band edges over many further k-points): 9 s on 16 vCPUs (AMD EPYC).", "r²SCAN+SOC single point with independent-particle optics (7 atoms, 108 k-points, 2,916-point k-mesh for the optics, 92 empty bands): 68 min on 16 vCPUs (AMD EPYC).", "r²SCAN single point with independent-particle optics (7 atoms, 108 k-points, 2,916-point k-mesh for the optics, 84 bands): 45 s on 16 vCPUs (AMD EPYC).", "r²SCAN single point with independent-particle optics (7 atoms, 108 k-points, 84 bands, k·p interpolation between the k-points): 49 s on 4 vCPUs (Intel Xeon).", "Together these used 19 vCPU-hours."]}}